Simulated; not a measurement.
{"step": "Al(C2H5)3F* → Al(C2H5)2F* + C2H5*", "face": "D0₂₃-ZrAl₃(110)", "about": "Part of a network of reactions for the thermal atomic layer deposition of ZrAl3 on itself. The slab was cut from the crystal at rev-vdW-DF2's lattice (a = 4.007, c = 17.296 Å), and is 8.6 Å thick, with its lowest 57% of atoms held and Al outermost. In rev-vdW-DF2 it had the lowest surface energy of 26 endings of 5 low-index faces that aren't polar, each in its smallest cell, at chemical potentials midway between those of the film's equilibria with its two neighbouring solids. In rev-vdW-DF2's tests of this slab with Cl, CO and an adatom, a finer k-mesh than the energies' moved an energy of adsorption by up to 0.03 eV (1.9%), a wider cell (where the site was the same) by 0.01 eV (0.7%), and more held layers by 0.05 eV (3.6%), where the percentages are of those energies' mean size. The film is taken to be this form of the crystal, though it may grow in another, or be amorphous.", "method": "Plane-wave PAW DFT in our DFT code. rev-vdW-DF2 made the structures and vibrations, from starts that learned potentials proposed, and r²SCAN+rVV10, optB88-vdW and RPBE are single points on those structures. optB88-vdW is close kin to rev-vdW-DF2, so their agreement shows little, and RPBE has no dispersion, so it binds large fragments too weakly. A star marks what is adsorbed. Each fragment is alone in its cell on a clean face, where a film that grows is crowded and rough. Energies are electronic, with no zero-point energy unless they say so. The slab is Al66Zr18, with its lowest 48 atoms held, in a cell of 1.47 nm² by 27.5 Å, with a dipole correction. Its k-mesh is 2×2 shifted for structures and 3×3 shifted for energies, which are extrapolated from a Gaussian smearing of 0.2 eV. Each energy had a search for lower electronic states. rev-vdW-DF2's also tested for a magnet, and the other methods have spin only where it found one. Wavenumbers are with the slab held still, so by the reduced mass the stretch of a bond to one of its atoms is too low, by up to about half where that atom is much the lighter. Reactants and products are each at their lowest found, and apart, from runs that aren't among those timed here. Atoms count as bonded within 1.22 times the sum of their covalent radii plus 0.1 Å, and hollows of different stacking aren't told apart.", "search": "The learned potential PET-MAD began 18 scans and 40 guesses with the bonds half made, and refined the lowest, which it also tried at 24 other places. Another learned potential climbed from 32 copies of the lowest tops. DFT tried 3 of the lowest paths, and a lower one may exist. Moves between sites and conformers are taken to be faster than the step. One calculator jumped between all these structures, which is the likely cause of any warning on its trajectory's energy.", "known_errors": ["Against 15 barriers of small molecules on Ru, Rh, Ir and NiAl, derived from measurements (three are those of functionals that match molecular beams, one of them RPBE), the mean absolute error was 0.41 eV (46% of the mean size) in rev-vdW-DF2, 0.50 (55%) in r²SCAN+rVV10, 0.35 (39%) in optB88-vdW and 0.16 (18%) in RPBE. On average rev-vdW-DF2 put the 7 from the gas 0.56 eV (77%) too low, the 5 splittings on the surface 0.29 eV (31%) too low and the 3 recombinations 0.28 eV (22%) too high. In rev-vdW-DF2, 29 differences between them of over 0.2 eV (0.87 on average) were 58% off, and 86% had the right sign. So rev-vdW-DF2 missed our pass mark (0.2 eV and 25%, with differences under 50% off and 85% right in sign). RPBE met it. Trends between faces are barely tested. No measured case had a halogen, a precursor or a large ligand, or was on Mo or a silicide.", "In all 26 whole reactions that were checked against tabulated enthalpies (of metal halides, carbonyls and RuO₄), all four methods put the way from the gaseous precursor to the film too far uphill, by a mean 1.6 to 1.9 eV a molecule (47% to 57% of the mean size). Their spread doesn't show this error, and how it's shared among the steps is unknown.", "A random 162 steps were searched again on PET-MAD alone, about three times as hard and from another seed. In rev-vdW-DF2 its top was over 0.1 eV lower (about 14% of a typical barrier) in 24, and that much higher in 11. Only 10 of the lower ones were converged saddles that lead to the products, and those were at most 0.5 eV lower.", "As a test of the program alone, VASP made r²SCAN+rVV10 single points on the same structures for 1099 steps of smaller fragments without spin. Its barriers differed from our DFT code's by a mean 0.004 eV (0.6% of their mean size), and by at most 0.03."], "outcome": "The top is a saddle that was converged on DFT's forces, with a negative curvature along its mode. DFT relaxations from its two sides gave the structures before and after it. Those could stop at 0.05 eV/Å, so either may be a shelf and no true minimum.", "top_above_the_reactants_eV": {"rev-vdW-DF2": 0.54, "r²SCAN+rVV10": 0.62, "optB88-vdW": 0.54, "RPBE": 0.44, "range": "0.18 eV, 34% of their mean size (0.08 eV without RPBE)"}, "reaction_energy_eV": {"rev-vdW-DF2": -0.41, "r²SCAN+rVV10": -0.47, "optB88-vdW": -0.28, "RPBE": -0.29, "range": "0.19 eV, 52% of their mean size (0.19 eV without RPBE)", "signs": "agree"}, "rates": {"about": "By transition-state theory, at kT/h over the highest in free energy of the top and the two sides, with no tunnelling, diffusion or count of equivalent paths. Where two fragments meet, a constant is per site, and is to be multiplied by both coverages. The adsorbate's atoms vibrate harmonically on a rigid slab, with imaginary modes and those under 50 cm⁻¹ raised to that, which understates the entropy of what is loosely bound.", "°C": [200, 300, 400], "forward": {"rev-vdW-DF2_zero_point_change_to_the_top_eV": 0.01, "rev-vdW-DF2_prefactor_over_the_top_at_300_°C_per_s": "2.1e+13", "log10_rate_constant_per_s": {"rev-vdW-DF2": [7.5, 8.5, 9.3], "r²SCAN+rVV10": [6.6, 7.8, 8.7], "optB88-vdW": [7.4, 8.5, 9.2], "RPBE": [8.5, 9.3, 10.0], "range": [1.9, 1.5, 1.3], "range_without_RPBE": [0.9, 0.7, 0.6]}}, "backward": {"rev-vdW-DF2_zero_point_change_to_the_top_eV": 0.01, "rev-vdW-DF2_prefactor_over_the_top_at_300_°C_per_s": "2.8e+13", "log10_rate_constant_per_s": {"rev-vdW-DF2": [3.3, 5.1, 6.3], "r²SCAN+rVV10": [1.8, 3.8, 5.3], "optB88-vdW": [4.6, 6.2, 7.3], "RPBE": [5.6, 7.0, 7.9], "range": [3.8, 3.2, 2.6], "range_without_RPBE": [2.8, 2.4, 2.0]}}}, "in_rev-vdW-DF2": {"apart": {"Al(C2H5)3F*": "C to 1 Al; F to 1 Al", "Al(C2H5)2F*": "Al to 2 Al and 1 Zr; C to 1 Al; F to 1 Al", "C2H5*": "C to 1 Al"}, "along_the_path": {"before": {"eV_against_the_top_on_the_structures_mesh": -0.39, "parting_Al1–C16_Å": 2.36, "bonded": "C to 1 Al; F to 1 Al"}, "top": {"eV_against_the_top_on_the_structures_mesh": 0.0, "parting_Al1–C16_Å": 3.85, "bonded": "C to 1 Al; F to 1 Al"}, "after": {"eV_against_the_top_on_the_structures_mesh": -0.59, "parting_Al1–C16_Å": 4.97, "bonded": "Al to 2 Al; C to 1 Al; F to 1 Al"}}, "at_the_top": {"bonds_to_the_slab_Å": {"C16–Al(s)": [2.04], "F23–Al(s)": [1.95]}, "own_bonds_Å": {"Al1–C2": 1.95, "C2–C5": 1.54, "Al1–C9": 1.95, "C9–C12": 1.54, "C16–C19": 1.53, "Al1–F23": 1.74}, "bader_charge_e": -0.89, "bader_charges_e": {"Al1": 2.27, "C2": -0.71, "C5": 0.03, "C9": -0.71, "C12": 0.03, "C16": -0.6, "C19": 0.02, "F23": -0.97}, "work_function_eV": {"clean": 4.21, "with_it": 3.44}, "largest_move_of_a_slab_atom_Å": 0.24, "wavenumbers_cm-1": "49i 12 18 30 46 48 56 68 77 103 111 117 135 172 200 212 235 235 261 295 420 516 541 585 612 657 666 887 893 909 919 930 942 983 990 994 1119 1181 1184 1206 1211 1214 1349 1367 1369 1388 1392 1396 1438 1441 1442 1450 1452 1453 2879 2892 2905 2911 2919 2920 2922 2938 2939 2942 2955 2981 2983 2985 2985", "structure_Å": "Al1 0.00 0.00 3.62; C2 1.01 -1.52 4.31; H3 0.30 -2.17 4.85; H4 1.70 -1.15 5.09; C5 1.78 -2.33 3.25; H6 1.10 -2.74 2.48; H7 2.51 -1.70 2.72; H8 2.33 -3.17 3.70; C9 -1.35 1.20 4.35; H10 -0.84 1.89 5.05; H11 -2.03 0.61 4.99; C12 -2.15 2.00 3.30; H13 -1.48 2.61 2.67; H14 -2.88 2.67 3.76; H15 -2.70 1.33 2.61; C16 2.56 2.54 2.27; H17 1.54 2.78 2.62; H18 2.78 1.50 2.60; C19 3.58 3.50 2.89; H20 3.57 3.49 4.00; H21 4.61 3.26 2.58; H22 3.38 4.54 2.59; F23 0.40 0.37 1.97; Al(s) 2.44 2.43 0.24; Al(s) 0.44 0.40 0.02"}}, "run_times": ["a search for a fragment's poses with the learned potential PET-MAD (107 atoms): 1,452 s on 16 vCPUs (Intel Xeon).", "a search for a step's saddles with the learned potential PET-MAD (107 atoms): 2,365 s on 16 vCPUs (Intel Xeon).", "rev-vdW-DF2 search for a saddle and its ends in our DFT code, with the learned potential PET-MAD choosing the steps (107 atoms): 596 s on 16 vCPUs (AMD EPYC).", "rev-vdW-DF2 relaxation of a slab in our DFT code (84 atoms): 34 s on 16 vCPUs (Intel Xeon).", "rev-vdW-DF2 single point on a slab in our DFT code, with a search for lower electronic states, 3 runs (84 to 107 atoms): 20 to 343 s each on 16 vCPUs (AMD EPYC, Intel Xeon).", "r²SCAN+rVV10 single point on a slab in our DFT code, with a search for lower electronic states, 2 runs (84 to 107 atoms): 112 to 130 s each on 16 vCPUs (AMD EPYC).", "optB88-vdW single point on a slab in our DFT code, with a search for lower electronic states, 2 runs (84 to 107 atoms): 46 to 71 s each on 16 vCPUs (AMD EPYC).", "RPBE single point on a slab in our DFT code, with a search for lower electronic states, 2 runs (84 to 107 atoms): 30 to 44 s each on 16 vCPUs (AMD EPYC).", "searches for saddles and their ends with a learned potential, and not DFT (107 atoms): 46 s on one shared H100.", "rev-vdW-DF2 force constants of an adsorbate by finite differences in our DFT code, 4 runs (107 atoms): 485 to 1,413 s each on 16 vCPUs (AMD EPYC, Intel Xeon)."]}